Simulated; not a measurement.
{"compound": "Ga(C4H11N)(Me)Cl2", "formula": "C5H14Cl2GaN", "g_per_mol": 228.8, "ligands_with_charges_guessed_from_their_bond_lengths": {"C4H11N": "CC(C)(C)N, bound by 1 N in the start", "Me": "[CH3-], bound by 1 C in the start", "Cl": "[Cl-], bound by 1 Cl in the start"}, "crystal": "This packing is hypothetical. The start is the measured structure of Al(C4H11N)(Me)Cl2 (at 150 K, 2004, doi:10.1021/om049861x; COD 4063062), with its Al replaced by Ga. A real crystal of the compound, if there is one, may pack or join in another way, which would probably make it less volatile. As it's used here, it's in P2_12_12_1 and is made of molecules, with 4 C5H14Cl2GaN in a primitive cell.", "method": "Plane-wave PAW DFT in VASP 6.6.1, at 520 eV, without spin–orbit coupling. rev-vdW-DF2 relaxed the crystal, with its cell and in its starting symmetry unless a mode at Γ proved clearly unstable, and the free molecule. r²SCAN-D4, r²SCAN+rVV10 and, in all but the dearest crystals, PBE0-D4 are single points on those structures. The compound is taken to stay this crystal and to evaporate whole: melting, other crystal forms, the loss of a ligand and decomposition weren't calculated, so a value doesn't show that it can be sublimed. Each molecule is in a cube that keeps it over 9 Å from its images, with a dipole correction. The crystal's k-mesh is 3×2×1 for its energies, in a primitive cell of 6.2×10.1×15.1 Å. PBE0's exact exchange is cut off at 7 Å in both phases. No larger or smaller molecule was tried in the vapour. Every method shares rev-vdW-DF2's harmonic vibrations. The crystal has no thermal expansion or disorder, which overstates the entropy of sublimation and the pressure. The gas is ideal, with one conformer and any mirror image. Above its melting point the real pressure is the liquid's, which is lower. The vibrations come from finite differences, of 0.015 Å in the gas and 0.015 Å in the crystal, in a cell of 184 atoms at one k-point, with Phonopy and no dipole–dipole correction. Imaginary modes count as real, and none as under 8 cm⁻¹. By our own approximation, each group that can turn has a weak further spring, so that its entropy tends to a free rotor's and doesn't grow without limit.", "known_errors": ["In a check against measurements, rev-vdW-DF2 met our marks for enthalpies and temperatures, but missed our mark for changes between like compounds. They're mostly halides, carbonyls, cyclopentadienyls and β-diketonates, with no amide or alkoxide. Some vibrations, single points and gases' shapes were redone after its first scores.", "On 69 measured crystals the enthalpy's mean error was 13% in rev-vdW-DF2, 13% in r²SCAN-D4, 19% in r²SCAN+rVV10 and 11% in PBE0-D4, with biases of +8%, +3%, +17% and +3%. Part of that is the measurements', as two of one compound differ by 13% on average, in the 39 that have several. In rev-vdW-DF2 the change between 92 like pairs was off by 14 kJ/mol (81% of its mean size), with the right sign in 40 of the 53 changes of 10 kJ/mol or more.", "On 29, the kelvins at which a measured pressure is reached were off by 8%, 12%, 8% and 12%, in that order of methods, and the pressures by a mean 1.0, 1.6, 1.0 and 1.7 powers of ten. For the 16 metal-organics, hypothetical packings included, log10 of the calculated pressure over the measured one averaged +1.2, +1.9, +0.1 and +2.4, and 9 M(acac)3's entropies of sublimation were 12 to 20% too high, which r²SCAN+rVV10's high enthalpies offset.", "Hypothetical packings were off by 24% in 25 enthalpies and 15% in 6 temperatures, in rev-vdW-DF2. The worst temperature, ZrBr4's, was off by -44%.", "A second DFT program, our DFT code, repeated 44 early crystals' static energies on the same structures. It differed by a mean 1.5% in r²SCAN+rVV10, but was always lower in rev-vdW-DF2: by 4 to 7% for compounds with carbon, and by up to 18% for halides.", "In small crystals, 680 eV (six tested) or finer grids (five) moved the static energies by 0.6% at most. Another 3 Å on the least vacuum and the mesh's least repeat (eleven) moved them by up to 0.3%, or 2% in SbI3. A larger cell for the vibrations moved six crystals' entropies by up to 1.6%, and their lowest optical modes by up to 7%, but in 39 whose first cell had forces of over 0.04 eV/Å it moved the entropy by up to 6%, and in 17 of those a low mode by 10 to 58%. ", "For a random 30 early molecules of over 35 atoms, a longer search of the gas's shapes, from another seed, gained at most 0.6 kJ/mol (0.3% of the static energy). "], "spin": {"net_unpaired_electrons": "0", "about": "No other spin of the crystal's own molecule was calculated."}, "sublimation": [{"change": "Ga(C4H11N)(Me)Cl2, crystal → Ga(C4H11N)(Me)Cl2, gas", "static_energy_kJ_per_mol": {"rev-vdW-DF2": 117.8, "r²SCAN-D4": 112.3, "r²SCAN+rVV10": 121.2, "PBE0-D4": 114.4, "range": "8.9 kJ/mol, 8% of their mean size"}, "enthalpy_at_298_K_kJ_per_mol": {"rev-vdW-DF2": 112.4, "r²SCAN-D4": 106.9, "r²SCAN+rVV10": 115.8, "PBE0-D4": 109.0, "range": "8.9 kJ/mol, 8% of their mean size"}, "entropy_at_298_K_and_1_bar_J_per_mol_K": 216, "zero_point_change_kJ_per_mol": -3.9}], "vapour_pressure_over_the_crystal": {"°C": [25, 100, 150, 200], "log10_Pa": {"r²SCAN-D4": [-2.5, 1.3, 3.0, 4.4], "r²SCAN+rVV10": [-4.0, 0.0, 1.9], "PBE0-D4": [-2.8, 1.0, 2.8, 4.2]}, "K_at_which_it_is_133_Pa_(1_Torr)": {"rev-vdW-DF2": 416, "r²SCAN-D4": 396, "r²SCAN+rVV10": 429, "PBE0-D4": 403, "range": "33 K, 8% of their mean size"}}, "parts_of_the_first_static_energy_kJ_per_mol": {"parting_the_rigid_molecules_in_rev-vdW-DF2": 130.0, "their_relaxing_in_the_gas_in_rev-vdW-DF2": -12.2, "the_D4_term_of_r²SCAN-D4": 46.4, "the_D4_term_of_PBE0-D4": 82.5}, "in_rev-vdW-DF2": {"mean_bonds_Å": {"relaxed_crystal": {"Ga–Cl": 2.246, "Ga–C": 1.954, "Ga–N": 2.039}, "gas": {"Ga–Cl": 2.208, "Ga–C": 1.957, "Ga–N": 2.102}}, "crystal": {"density_g_per_cm3": 1.6, "short_contacts_between_molecules_Å": {"Cl···H": 2.51, "H···H": 2.29, "C···H": 2.95, "Ga···Cl": 3.97}, "lowest_optical_modes_at_Γ_cm-1": "23 28 32 32 39 43 46 51 51 53 59 59", "space_group": "P2_12_12_1", "hall_symbol": "P 2ac 2ab", "cell_Å_and_degrees": [6.19, 10.145, 15.122, 90.0, 90.0, 90.0], "fractional_sites": "Ga 0.4256 0.0266 0.9565; Cl 0.0660 0.0459 0.9526; Cl 0.5451 0.1924 0.8699; N 0.4960 0.1140 0.0745; C 0.5679 0.1296 0.2343; C 0.6950 0.9334 0.1471; C 0.2968 0.9677 0.1764; C 0.5139 0.0342 0.1591; C 0.5370 0.8519 0.9267; H 0.4427 0.2064 0.2400; H 0.7248 0.1779 0.2229; H 0.5747 0.0755 0.2973; H 0.7372 0.8901 0.2116; H 0.8414 0.9803 0.1202; H 0.6471 0.8531 0.1023; H 0.2522 0.8988 0.1230; H 0.3052 0.9116 0.2386; H 0.1671 0.0414 0.1831; H 0.7142 0.8520 0.9315; H 0.4895 0.8290 0.8582; H 0.4697 0.7763 0.9709; H 0.6382 0.1657 0.0659; H 0.3788 0.1857 0.0834"}, "gas": {"Ga(C4H11N)(Me)Cl2": {"search": "The learned potential OrbMol-v2 relaxed 24 shaken starts, with any groups turned, and no other isomer tried. DFT relaxed the shape that it has in the crystal's start, and the potential's lowest. They ended within 0.3 kJ/mol.", "ligand_atoms_at_bonding_distance": "Ga has 1 C and 2 Cl and 1 N", "dipole_D": 7.0, "symmetry_within_0.3_Å": {"symmetry_number": 1, "is_chiral": true}, "lowest_modes_cm-1": "29 55 95 105 121 125 132 147 153 212 223 262", "structure_Å": "Ga 0.615 -0.275 -0.512; Cl 1.776 -1.713 0.697; Cl -0.864 -1.309 -1.781; N -0.724 0.158 1.050; C -0.270 2.492 1.645; C -2.378 1.364 2.428; C -2.082 1.904 -0.012; C -1.371 1.497 1.279; C 1.605 1.220 -1.297; H 0.458 2.602 0.829; H 0.269 2.172 2.552; H -0.710 3.479 1.847; H -2.865 2.331 2.624; H -1.880 1.042 3.357; H -3.164 0.633 2.182; H -2.839 1.159 -0.303; H -2.588 2.870 0.132; H -1.373 2.008 -0.846; H 0.931 1.985 -1.706; H 2.217 0.822 -2.119; H 2.275 1.675 -0.555; H -1.453 -0.548 0.874; H -0.228 -0.148 1.898"}}}, "run_times": ["r²SCAN single point on a molecule, to choose its spin, in VASP (23 atoms): 112 s on 16 vCPUs (AMD EPYC).", "rev-vdW-DF2 relaxation of a crystal and its cell in VASP (92 atoms): 540 s on 16 vCPUs (AMD EPYC).", "rev-vdW-DF2 force constants of a crystal by finite differences in VASP, 3 runs (184 atoms): 4,165 to 4,767 s each on 16 vCPUs (AMD EPYC, Intel Xeon).", "phonons and free energies from the force constants, in Phonopy (92 atoms): 3 s on 4 vCPUs (AMD EPYC).", "single points on a crystal, up to r²SCAN+rVV10, in VASP (92 atoms): 380 s on 16 vCPUs (AMD EPYC).", "single points on a crystal, up to PBE0, in VASP (92 atoms): 1,573 s on 16 vCPUs (AMD EPYC).", "rev-vdW-DF2 single point on a molecule in its crystal's shape, in VASP (23 atoms): 70 s on 16 vCPUs (AMD EPYC).", "a search of a molecule's shapes, with the learned potential OrbMol-v2 (23 atoms): 31 s on 8 vCPUs (AMD EPYC).", "rev-vdW-DF2 relaxation of a molecule in VASP, 2 runs (23 atoms): 189 to 257 s each on 16 vCPUs (AMD EPYC, Intel Xeon).", "rev-vdW-DF2 force constants of a molecule by finite differences in VASP, 3 runs (23 atoms): 1,278 to 1,316 s each on 16 vCPUs (AMD EPYC, Intel Xeon).", "single points on a molecule, up to r²SCAN+rVV10, in VASP (23 atoms): 256 s on 16 vCPUs (AMD EPYC).", "single points on a molecule, up to PBE0, in VASP (23 atoms): 124 s on 16 vCPUs (AMD EPYC)."]}